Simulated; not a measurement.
{"formula": "Mg3CoO4", "space_group": "Cmmm", "property": "Bader charges", "method": {"name": "r²SCAN+U (U = 2.3 eV on Co), with Bader's analysis of the density", "program": "our DFT code", "known_error": "In our tests on over 100 crystals, our DFT code's and VASP's mean charges of an element differed by 0.01 e in the median, and by about 0.3 e at most, in perchlorates, where our DFT code's match a calculation with all the electrons."}, "notes": ["Sites are numbered by element in the order of the structure's list, and are given only where an element's atoms differ by 0.05 e or more.", "A Bader charge is not an oxidation state: in a salt it's usually smaller, and in an alloy it also counts how the atoms share the space.", "Our own script averages the atoms' charges, and gives any maximum of the density on a bond between two like atoms of a non-metal or metalloid to those atoms.", "The remaining notes are on the crystal's structure and ground state.", "In our tests on oxides, the gap in r²SCAN with a U missed measured ones by 0.5 eV on average, and was about as often too wide as too narrow.", "r²SCAN+U can choose the wrong magnetic order, or give one to a crystal that really has none."], "values": {"mean_charges_e": {"Mg": 1.75, "Co": 1.33, "O": -1.64}, "charges_of_unlike_sites_e": {"O1": -1.61, "O2": -1.67}, "mean_basin_volumes_Å3": {"Mg": 4.5, "Co": 8.9, "O": 13.2}}, "structure": {"cell": {"a": 5.959, "b": 8.451, "c": 2.984}, "sites": [["Mg", "2a", 0, 0, 0], ["Mg", "4f", 0.25, 0.25, 0.5], ["Co", "2b", 0.5, 0, 0], ["O", "4h", 0.2455, 0, 0.5], ["O", "4i", 0, 0.2468, 0]], "relaxed_in": "r²SCAN+U (U = 2.3 eV on Co)", "starting_structure": "a calculated one from the Open Quantum Materials Database"}, "ground_state": {"method": "r²SCAN+U", "program": "our DFT code", "energy_above_hull_meV_per_atom": 2, "magnetic_order": "antiferromagnetic"}, "run_times": {"this_property": ["Our DFT code, r²SCAN+U single point with Bader charges (16 atoms, 270 k-points, spin-polarised): 29 s on 16 vCPUs (AMD EPYC)."]}}